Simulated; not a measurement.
{"title": "The residual resistivity of amorphous Ta54Ti36N10", "composition, at.%": {"Ta": 54.3, "Ti": 35.7, "N": 10.0}, "series": ["The residual resistivity of amorphous Ta–Ti–N with Ta:Ti about 3:2", "The residual resistivity of amorphous Ta–Ti–N with about 10 at.% N"], "method": "The Kubo–Greenwood formula, summed by our own script on the levels and velocities of plane-wave PAW DFT in VASP 6.6.1, in r²SCAN, PBEsol and LDA, all on structures that PBEsol relaxed at 520 eV on 2×2×2 k-points. Each method has one self-consistent run on each cell, on 8 other inequivalent k-points, at 400 eV, with a Gaussian smearing of 0.1 eV and the PBE PAW datasets N, Ti_pv and Ta. The runs have no spin, and no moments were tried. A periodic cell conducts perfectly by itself, so each one's conductivity, as a mean over directions, was summed with an added scattering rate η of 0.1 to 0.5 eV (a Lorentzian's half width), and fitted to 1/(ρ + aη) + cη. The result is the cells' mean ρ, and the extrapolation is our own. The atoms are at rest, so it leaves out phonons, as well as grain boundaries, surfaces, spin–orbit coupling and localisation beyond the cell.", "structures found by": "Three glasses of 140 atoms in a cube were quenched on the learned potential PET-MAD-XS, which has no spin, with every mass set to 40 u. Each random packing was held at 4200 K for 4 ps, cooled to 1260 K at a fixed volume, in 20 ps, and then further at zero pressure. The learned potential PET-MAD relaxed its atoms, and PBEsol then relaxed those and its volume. That is a far faster quench than any real one, and a deposited film may be less dense, differently ordered, partly crystalline or of several phases.", "our tests": "We haven't tested the size of the glass's cell, or the speed of its quench.", "lab check": "This method missed its lab check on glasses. r²SCAN (or PBEsol, for one with moments) was off by a factor of 1.5 on average, where our limit for passing is 1.35, against the measured resistivities of 14 amorphous alloys of transition metals with Si, Al or N. It was too low for 12 of them, and sevenfold too low for the richest in Si. It also put two of Ti with Si in the wrong order, among three pairs that differ only in composition. All were of two elements, only one had N, and none had Cu, Ru, Rh, Ir, B, C, O or two transition metals.", "results": {"r²SCAN": {"the residual resistivity, in µΩ·cm": 152, "the same from each cell alone, µΩ·cm": [149, 154, 152], "the same from η of 0.2 to 0.6 eV, µΩ·cm": 150, "states at the Fermi level, per eV and atom": 0.87}, "PBEsol": {"the residual resistivity, in µΩ·cm": 139, "the same from each cell alone, µΩ·cm": [137, 141, 139], "the same from η of 0.2 to 0.6 eV, µΩ·cm": 138, "states at the Fermi level, per eV and atom": 0.96}, "LDA": {"the residual resistivity, in µΩ·cm": 135, "the same from each cell alone, µΩ·cm": [133, 137, 134], "the same from η of 0.2 to 0.6 eV, µΩ·cm": 134, "states at the Fermi level, per eV and atom": 0.98}}, "the methods' range, as % of their mean": 12, "each element's rough share of the states at the Fermi level within the atoms' spheres, in r²SCAN, %": {"Ta": 57, "Ti": 42, "N": 0}, "the relaxed cells, in PBEsol": {"density, g/cm³": 11.9, "shortest and typical distance from an atom of the first element to the nearest of the second, Å": {"N–N": [2.65, 3.66], "N–Ti": [1.97, 2.04], "N–Ta": [2.04, 2.11], "Ti–Ti": [2.43, 2.73], "Ti–Ta": [2.46, 2.7], "Ta–Ta": [2.55, 2.74]}}, "the first cell": {"vectors, Å": [[13.133, 0.0, 0.0], [0.0, 13.133, 0.0], [0.0, 0.0, 13.133]], "atoms, Å": [["N", 4.74, 12.1, 3.82], ["N", 12.13, 10.01, 9.42], ["N", 8.31, 3.13, 3.4], ["N", 4.14, 6.61, 5.57], ["N", 5.11, 6.68, 1.85], ["N", 8.13, 3.31, 12.41], ["N", 5.2, 0.95, 8.58], ["N", 6.9, 10.16, 3.08], ["N", 8.59, 6.8, 8.86], ["N", 11.5, 1.68, 1.88], ["N", 10.39, 6.83, 0.34], ["N", 12.32, 6.32, 2.81], ["N", 3.03, 6.56, 11.68], ["N", 2.87, 2.84, 11.19], ["Ti", 6.15, 2.37, 7.41], ["Ti", 6.04, 10.9, 4.8], ["Ti", 0.9, 10.02, 10.04], ["Ti", 3.11, 11.14, 11.37], ["Ti", 8.38, 4.89, 8.06], ["Ti", 4.32, 12.81, 9.91], ["Ti", 9.87, 10.4, 0.74], ["Ti", 12.1, 11.66, 4.7], ["Ti", 3.68, 5.83, 0.35], ["Ti", 8.88, 5.08, 3.37], ["Ti", 12.92, 0.72, 0.67], ["Ti", 6.32, 3.63, 3.79], ["Ti", 1.96, 1.57, 1.49], ["Ti", 3.68, 0.14, 2.55], ["Ti", 2.72, 11.31, 8.05], ["Ti", 5.41, 8.7, 2.65], ["Ti", 12.95, 10.85, 7.65], ["Ti", 6.96, 1.65, 12.27], ["Ti", 12.64, 1.37, 3.7], ["Ti", 10.3, 2.7, 3.22], ["Ti", 6.19, 4.41, 12.08], ["Ti", 10.76, 7.05, 4.11], ["Ti", 5.69, 7.86, 5.48], ["Ti", 12.19, 4.64, 4.08], ["Ti", 12.07, 1.69, 8.65], ["Ti", 8.58, 11.92, 8.5], ["Ti", 10.26, 6.22, 9.94], ["Ti", 3.37, 8.47, 12.29], ["Ti", 1.08, 12.43, 3.24], ["Ti", 6.42, 7.11, 0.25], ["Ti", 12.78, 3.18, 1.76], ["Ti", 11.77, 7.12, 11.91], ["Ti", 6.0, 11.9, 2.2], ["Ti", 5.8, 4.77, 9.09], ["Ti", 4.46, 13.12, 12.92], ["Ti", 10.52, 3.47, 10.32], ["Ti", 4.56, 10.28, 0.61], ["Ti", 8.03, 3.28, 1.33], ["Ti", 6.7, 6.54, 3.24], ["Ti", 12.04, 7.86, 1.4], ["Ti", 3.02, 4.81, 10.62], ["Ti", 5.45, 5.15, 6.14], ["Ti", 11.61, 12.09, 9.82], ["Ti", 10.97, 5.31, 1.66], ["Ti", 10.85, 12.84, 7.29], ["Ti", 1.48, 3.91, 3.93], ["Ti", 6.97, 0.49, 9.6], ["Ti", 0.65, 0.22, 6.58], ["Ti", 13.01, 4.9, 10.41], ["Ti", 3.98, 9.14, 9.47], ["Ta", 2.28, 5.65, 5.86], ["Ta", 9.62, 0.84, 10.44], ["Ta", 1.49, 8.36, 7.35], ["Ta", 3.34, 1.17, 7.5], ["Ta", 8.28, 2.89, 5.52], ["Ta", 12.29, 7.88, 8.84], ["Ta", 12.48, 1.61, 11.3], ["Ta", 8.72, 11.04, 11.3], ["Ta", 3.9, 3.17, 5.35], ["Ta", 5.5, 0.83, 4.64], ["Ta", 1.06, 3.16, 6.67], ["Ta", 5.61, 12.42, 7.29], ["Ta", 5.82, 1.61, 1.65], ["Ta", 6.27, 10.64, 9.25], ["Ta", 12.41, 11.02, 1.16], ["Ta", 10.23, 2.16, 0.18], ["Ta", 10.08, 0.51, 4.91], ["Ta", 9.8, 7.46, 7.22], ["Ta", 9.11, 7.5, 1.85], ["Ta", 6.39, 8.98, 11.37], ["Ta", 7.51, 9.75, 6.92], ["Ta", 6.24, 11.68, 12.0], ["Ta", 2.29, 0.88, 11.76], ["Ta", 5.72, 4.64, 1.51], ["Ta", 10.42, 10.02, 8.23], ["Ta", 2.4, 8.08, 1.8], ["Ta", 1.15, 6.42, 12.63], ["Ta", 1.22, 5.51, 8.33], ["Ta", 3.86, 5.98, 3.43], ["Ta", 9.69, 10.74, 5.75], ["Ta", 10.8, 9.62, 3.21], ["Ta", 4.47, 9.74, 6.86], ["Ta", 7.84, 13.11, 6.1], ["Ta", 1.41, 10.49, 5.55], ["Ta", 1.87, 7.45, 10.1], ["Ta", 7.97, 1.06, 3.16], ["Ta", 11.37, 9.77, 11.38], ["Ta", 3.41, 12.3, 5.48], ["Ta", 7.87, 3.18, 10.22], ["Ta", 4.1, 2.87, 12.96], ["Ta", 4.86, 6.8, 10.69], ["Ta", 10.12, 4.79, 5.86], ["Ta", 7.85, 6.26, 5.67], ["Ta", 1.59, 2.64, 9.52], ["Ta", 0.8, 9.25, 12.84], ["Ta", 0.35, 11.96, 11.85], ["Ta", 9.31, 2.01, 7.9], ["Ta", 2.14, 1.44, 4.58], ["Ta", 0.63, 9.76, 3.05], ["Ta", 10.83, 12.56, 12.48], ["Ta", 3.08, 8.33, 4.81], ["Ta", 1.45, 3.53, 12.72], ["Ta", 0.54, 7.31, 4.14], ["Ta", 3.38, 10.56, 3.17], ["Ta", 6.51, 7.53, 8.26], ["Ta", 9.14, 5.15, 12.58], ["Ta", 11.98, 4.26, 12.57], ["Ta", 3.85, 6.86, 7.84], ["Ta", 8.56, 11.46, 3.32], ["Ta", 4.72, 2.37, 10.13], ["Ta", 11.64, 2.42, 6.03], ["Ta", 8.31, 12.84, 0.59], ["Ta", 1.26, 12.99, 9.43], ["Ta", 8.63, 8.8, 9.6], ["Ta", 8.1, 8.77, 4.19], ["Ta", 1.01, 5.52, 1.92], ["Ta", 12.5, 6.28, 6.41], ["Ta", 11.5, 4.47, 8.1], ["Ta", 2.09, 11.61, 0.82], ["Ta", 7.59, 6.3, 10.67], ["Ta", 3.67, 3.23, 2.59], ["Ta", 9.09, 8.13, 12.3], ["Ta", 7.42, 9.73, 1.02], ["Ta", 12.04, 8.99, 5.85], ["Ta", 10.66, 12.95, 2.21], ["Ta", 3.55, 3.92, 7.91]]}, "run_times": ["melting and quenching, on the learned potential PET-MAD-XS, 3 runs (140 atoms): 1,093 to 1,103 s each on 4 vCPUs (AMD EPYC).", "relaxations with the learned potential PET-MAD, and not DFT, 3 runs (140 atoms): 26 to 30 s each on 4 vCPUs (Intel Xeon).", "PBEsol relaxation, in VASP, 4 runs (140 atoms): 1,870 to 3,590 s each on 32 vCPUs (AMD EPYC, Intel Xeon).", "r²SCAN single point with optical matrix elements, in VASP, 3 runs (140 atoms): 1,246 to 1,620 s each on 32 vCPUs (AMD EPYC, Intel Xeon).", "PBEsol single point with optical matrix elements, in VASP, 3 runs (140 atoms): 839 to 1,810 s each on 32 vCPUs (AMD EPYC, Intel Xeon).", "LDA single point with optical matrix elements, in VASP, 3 runs (140 atoms): 729 to 1,843 s each on 32 vCPUs (AMD EPYC)."]}